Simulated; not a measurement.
{"formula": "Ti5TaCo4", "space_group": "P4/mmm", "property": "optical response and colour of a metal", "method": {"name": "r²SCAN", "program": "dft", "known_error": "In our tests on 21 metals, its reflectance near 633 nm missed the measured one by 4 percentage points in the median, but by 19 to 28 in copper, TiN and AuAl₂, and in an earlier test by 38 in VN."}, "notes": ["The spectrum is that of independent particles, without local fields or spin–orbit coupling. The free electrons' damping isn't calculated, but taken as 0.1 eV. The transitions between bands are smeared by 0.1 eV, and their lifetimes, which would smooth peaks and dips, are left out.", "A reflectance is a flat surface's at normal incidence, and the colour is that of its mirror reflection in daylight. They and ε are means over polarisations. The film is free-standing and has that mean ε, and the sunlight is AM1.5G. The sphere is far smaller than the wavelength, and a value for a range is a mean over photon energy. The dip is the lowest clear local minimum from 390 to 750 nm, and its place is only rough.", "These are the figures of the magnetic order that is given, and can change much with that order. The plasma energy and colour can be far off if the moments are false.", "The lowest plasmon is taken as the first energy at which ε₁ rises through zero with an ε₂ under 2, or under 5 if that zero is sharp. The strongest peak of energy loss can lie far higher. Over 8 eV ε₁ often grazes zero, so the plasmon can be many eV wide, and another zero could have counted. Its energy hasn't been tested against measurement.", "The remaining notes are on the crystal's structure and ground state.", "r²SCAN puts the magnetic metals Cr, Fe and Co too low in energy beside many of their compounds, so one that has been made can seem unstable, most of all where that element is among its competing phases.", "r²SCAN can give a metal moments that are too large, or that the real one lacks, and can choose the wrong order."], "caution": "The crystal's structure or ground state is in some doubt; see the notes after the results.", "structure": {"cell": {"a": 2.986, "c": 15.916}, "sites": [["Ti", "1a", 0, 0, 0], ["Ti", "2g", 0, 0, 0.1879], ["Ti", "2g", 0, 0, 0.3766], ["Ta", "1d", 0.5, 0.5, 0.5], ["Co", "2h", 0.5, 0.5, 0.0937], ["Co", "2h", 0.5, 0.5, 0.282]], "relaxed_in": "r²SCAN", "starting_structure": "a calculated one from the Alexandria database"}, "values": {"unscreened_plasma_energy_of_free_electrons_eV": 3.71, "least_unscreened_plasma_energy_over_polarisations_eV": 2.77, "polarisation_of_plasmon_and_onset": "across c", "lowest_plasmon_eV": 16.75, "interband_onset_eV": null, "reflectance_percent": {"450 nm": 54, "550 nm": 50, "633 nm": 50, "650 nm": 49}, "permittivity_at_633_nm": {"ε1": 8.4, "ε2": 20}, "dip_in_reflectance": {"wavelength_nm": 660, "reflectance_percent": 49}, "interband_ε2": {"0.5 eV": 68, "0.75 eV": 40, "1 eV": 26, "1.25 eV": 22, "1.5 eV": 22, "2 eV": 20, "3 eV": 25, "5 eV": 9.7}, "colour_CIELAB": {"L*": 76, "a*": 1, "b*": -4, "C*": 4}, "sunlight_absorbed_by_an_opaque_piece_percent": 45, "daylight_through_a_10_nm_film_percent": 21, "width_of_hyperbolic_range_eV": 0.0, "absorption_of_a_small_sphere_in_water_um2_per_um3": {"400 to 700 nm": 9.3, "700 to 1350 nm": 5.5}, "mean_interband_ε2_from_800_to_2500_nm": 32}, "ground_state": {"method": "r²SCAN", "program": "dft", "energy_above_hull_meV_per_atom": 17, "magnetic_order": "ferromagnetic", "kind_of_order_is_decided_in_this_method": false}, "notes_on_the_results": {"notes": ["The free electrons' plasma energy is 3.71 eV (4.1 across c and 2.8 along c). The plasmon is given for light polarised across c, where the crystal conducts best. That polarisation's ε₁ first rises through zero at 1.17 eV, but with an ε₂ of 24 that is too damped to count as a plasmon. The lowest zero that is sharp, or has little loss, is the plasmon at 16.75 eV.", "Up to 8 eV, the mean ε₂ of the transitions between bands has a local peak of 25 at 2.9 eV. For light polarised across c, the ε₂ of the transitions between bands is already over 1 at 0.3 eV, the lowest energy that is looked at, so no onset is given. A clear window, in which it stays under 1 just above the plasmon, is looked for only where the plasmon lies under 5 eV.", "The absorption of a small sphere of it in water has no strong, clear peak between 0.5 and 5 eV, but rises to 53 μm² per μm³ by 5 eV. The sphere's plasmon needs ε₁ near −3.5 and a small ε₂.", "The remaining notes are on the crystal's structure and ground state.", "The magnetic order is undecided, since the lowest states are too close to rank with confidence."]}, "run_times": {"this_property": ["r²SCAN single point with independent-particle optics (10 atoms, 676 k-points, 338-point k-mesh for the optics, 171 bands, k·p interpolation between the k-points, spin-polarised): 77 s on 16 vCPUs (AMD EPYC)."]}}